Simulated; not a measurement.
{"material": "amorphous Ta₀.₈Ti₀.₂O₂.₄ on GaN", "family": "amorphous insulators on GaN and silicon carbide", "design": {"channel": "GaN", "host": "Ta", "guest": "Ti", "share": 0.2, "nitrogen": 0}, "what": "one cell of amorphous Ta₀.₈Ti₀.₂O₂.₄", "formula": "Ta24Ti6O72", "method": "Quenched from the melt with the learned potential PET-MAD, which also gave the vibrations, and relaxed with its cell in r²SCAN (our DFT code). The gap with vibrations is from one snapshot, so its difference from the gap at rest is noisy. A gap is at Γ. It passes over one filled level for every 20 anions, and up to as many empty ones that are spread over fewer than ten atoms. The optical permittivity is from r²SCAN in VASP.", "check_against_measurements": {"summary": "Barriers for holes were compared with 18 photoemission values from three groups, mostly of simple oxides on GaN. A change of insulator within one group's values was 0.63 eV off, against 1.03 eV for predicting no change, but among the metal oxides alone it was hardly better than predicting no change. Barriers for electrons failed the same check (1.6 eV off, no better than no change), and oxynitrides, the interface's own dipole and the other properties are unchecked.", "properties": {"barrier for holes": {"bar": "missed, with an error in a change of 0.63 eV, where 0.5 was allowed and predicting no change gives 1.03", "least_change_taken_as_resolved": "0.65 eV"}}, "failed": {"barrier for electrons": "an error in a change of 1.63 eV, against a bar of 0.50 and 1.60 for predicting no change"}}, "known_limit": "Against 12 measured cases on GaN and SiC, ten of this method's conduction edges were within about 0.8 eV, as often high as low. MgO's was about 3 eV too low, and that of an oxide of Al and Ti 1.5 eV too high. So a change in the barrier for electrons between insulators was no better than predicting none.", "caveats": ["By our own rule, a cell is partly crystallised if its cations' strongest Bragg peak is over half a perfect crystal's. Glassy ones have 0.15 to 0.4 of it, and some lie between.", "The hybrid's gaps of these glasses can miss those of real films by about 2 eV either way. Silica's is 9.9 eV against a measured 8.9 (Afanas'ev and Stesmans, 2000), and MgO's barriers on GaN are 2.3 eV for holes and 0.1 for electrons, against a measured 1.2 and 2.8 (Supardan and colleagues, 2019)."], "quench_ps": 13.8, "partly_crystallised": false, "density_g_cm3": 6.176, "optical_permittivity_zz": 4.06, "gap_ev": {"r2scan": 3.873, "hse06": 4.961, "dielectric_dependent_pbe0": 5.695, "dielectric_dependent_pbe0_with_vibrations": 5.558}, "cations": {"Ta": {"anions_around": 5.5, "median_bond_angstrom": 1.946}, "Ti": {"anions_around": 5.0, "median_bond_angstrom": 1.9}}, "largest_force_left_ev_angstrom": 0.034, "structure_from_learned_potential": {"lattice_angstrom": [[11.604, 0.0, 0.0], [0.0, 11.604, 0.0], [0.0, 0.0, 11.604]], "sites_fractional": [["O", 0.9649, 0.7596, 0.1522], ["O", 0.5022, 0.6855, 0.9157], ["O", 0.0191, 0.1633, 0.377], ["O", 0.6578, 0.5356, 0.8123], ["Ti", 0.6483, 0.0908, 0.5056], ["O", 0.7045, 0.4354, 0.0218], ["O", 0.9591, 0.4291, 0.9406], ["O", 0.5173, 0.5651, 0.1398], ["O", 0.9, 0.5826, 0.7604], ["Ti", 0.4122, 0.4112, 0.1212], ["Ta", 0.484, 0.2721, 0.6709], ["Ta", 0.8969, 0.8848, 0.5604], ["O", 0.2008, 0.8058, 0.1933], ["O", 0.2685, 0.7177, 0.0109], ["Ta", 0.7509, 0.7077, 0.4153], ["O", 0.5018, 0.8004, 0.1408], ["O", 0.7513, 0.9256, 0.0953], ["Ta", 0.4618, 0.8187, 0.5314], ["O", 0.5365, 0.374, 0.5519], ["O", 0.5234, 0.9879, 0.5046], ["O", 0.7962, 0.7332, 0.5805], ["O", 0.8875, 0.813, 0.9465], ["O", 0.5552, 0.1633, 0.3875], ["O", 0.1222, 0.2039, 0.5957], ["Ta", 0.8587, 0.381, 0.0582], ["O", 0.7079, 0.6702, 0.0222], ["Ta", 0.1056, 0.7582, 0.0598], ["Ta", 0.2294, 0.4946, 0.3639], ["O", 0.0981, 0.888, 0.9708], ["O", 0.6038, 0.5684, 0.3672], ["O", 0.7078, 0.7298, 0.2467], ["O", 0.3738, 0.9018, 0.4022], ["O", 0.1457, 0.9245, 0.3881], ["O", 0.2157, 0.0088, 0.5971], ["Ti", 0.4208, 0.0631, 0.3894], ["Ta", 0.5268, 0.5272, 0.506], ["O", 0.1658, 0.5267, 0.548], ["Ta", 0.7541, 0.624, 0.7085], ["Ta", 0.9744, 0.9421, 0.8667], ["Ti", 0.6557, 0.901, 0.727], ["O", 0.6217, 0.0085, 0.8385], ["O", 0.8561, 0.5106, 0.1714], ["Ta", 0.9146, 0.4517, 0.3127], ["O", 0.127, 0.6549, 0.7392], ["O", 0.6873, 0.5522, 0.5785], ["Ti", 0.5568, 0.1662, 0.2074], ["Ta", 0.8702, 0.1813, 0.3108], ["Ta", 0.0478, 0.5294, 0.8376], ["Ta", 0.8119, 0.7794, 0.0849], ["O", 0.4817, 0.6608, 0.5876], ["O", 0.3952, 0.7056, 0.3182], ["O", 0.5907, 0.7789, 0.433], ["O", 0.5039, 0.313, 0.1962], ["O", 0.7035, 0.764, 0.7796], ["O", 0.5117, 0.8651, 0.6793], ["O", 0.0259, 0.7728, 0.5542], ["O", 0.2062, 0.4843, 0.8831], ["O", 0.0616, 0.4156, 0.7181], ["O", 0.9103, 0.8892, 0.7285], ["O", 0.8097, 0.3275, 0.356], ["O", 0.2746, 0.1226, 0.3974], ["O", 0.4904, 0.2256, 0.8346], ["Ta", 0.222, 0.1103, 0.7255], ["Ta", 0.6055, 0.5496, 0.9646], ["O", 0.9693, 0.3943, 0.4848], ["Ti", 0.8064, 0.0835, 0.0794], ["O", 0.092, 0.0425, 0.8008], ["O", 0.9375, 0.3143, 0.1917], ["O", 0.3789, 0.5111, 0.4414], ["O", 0.303, 0.471, 0.2216], ["O", 0.2049, 0.3524, 0.4333], ["O", 0.0565, 0.6353, 0.9698], ["O", 0.9195, 0.0821, 0.1789], ["O", 0.2917, 0.7746, 0.5571], ["O", 0.4205, 0.9286, 0.9565], ["O", 0.9864, 0.0091, 0.5349], ["O", 0.3636, 0.1895, 0.6203], ["O", 0.3452, 0.057, 0.8121], ["O", 0.8414, 0.8405, 0.4042], ["O", 0.8098, 0.2334, 0.0174], ["Ta", 0.2477, 0.8051, 0.344], ["Ta", 0.4908, 0.0745, 0.9038], ["O", 0.7157, 0.1491, 0.2072], ["O", 0.4626, 0.4573, 0.9631], ["O", 0.7353, 0.9587, 0.6007], ["O", 0.2333, 0.2587, 0.8081], ["Ta", 0.5402, 0.6809, 0.2498], ["O", 0.4467, 0.0546, 0.2384], ["Ta", 0.1336, 0.0739, 0.4644], ["Ta", 0.0971, 0.3666, 0.5652], ["O", 0.619, 0.1777, 0.6298], ["Ta", 0.416, 0.7802, 0.0062], ["O", 0.3223, 0.3175, 0.0329], ["O", 0.0726, 0.4896, 0.2998], ["O", 0.5418, 0.1237, 0.0464], ["O", 0.7855, 0.1007, 0.4238], ["Ta", 0.3214, 0.3758, 0.8756], ["O", 0.852, 0.5859, 0.3893], ["O", 0.8786, 0.0442, 0.9322], ["O", 0.4078, 0.4077, 0.7378], ["Ta", 0.1563, 0.6861, 0.5859], ["O", 0.179, 0.6669, 0.395]]}, "structure_after_r2scan": {"lattice_angstrom": [[11.109, -0.026, -0.054], [-0.026, 11.899, -0.058], [-0.054, -0.058, 11.761]], "sites_fractional": [["O", 0.955, 0.756, 0.1601], ["O", 0.4881, 0.6692, 0.9215], ["O", 0.0231, 0.1651, 0.3823], ["O", 0.6545, 0.5368, 0.8156], ["Ti", 0.6518, 0.0851, 0.4966], ["O", 0.7079, 0.433, 0.0191], ["O", 0.9651, 0.4302, 0.9439], ["O", 0.5203, 0.5591, 0.1455], ["O", 0.8979, 0.5916, 0.7621], ["Ti", 0.4111, 0.4078, 0.1282], ["Ta", 0.4946, 0.2732, 0.6689], ["Ta", 0.8951, 0.8856, 0.5626], ["O", 0.1748, 0.82, 0.1859], ["O", 0.2563, 0.7356, 0.0114], ["Ta", 0.7542, 0.7141, 0.405], ["O", 0.5055, 0.7932, 0.1353], ["O", 0.7485, 0.9298, 0.0959], ["Ta", 0.467, 0.8172, 0.5339], ["O", 0.5181, 0.3756, 0.5438], ["O", 0.5232, 0.9797, 0.4924], ["O", 0.7747, 0.7322, 0.5732], ["O", 0.9103, 0.8191, 0.9638], ["O", 0.5512, 0.1475, 0.3737], ["O", 0.1221, 0.2069, 0.5959], ["Ta", 0.8645, 0.3785, 0.0608], ["O", 0.712, 0.6696, 0.018], ["Ta", 0.0829, 0.7737, 0.0431], ["Ta", 0.2306, 0.502, 0.3749], ["O", 0.1124, 0.9014, 0.9526], ["O", 0.6069, 0.5717, 0.3694], ["O", 0.7131, 0.7303, 0.2396], ["O", 0.3656, 0.885, 0.3974], ["O", 0.134, 0.9265, 0.3938], ["O", 0.2205, 0.0147, 0.6033], ["Ti", 0.4193, 0.0429, 0.374], ["Ta", 0.5379, 0.5282, 0.5088], ["O", 0.1526, 0.5315, 0.5488], ["Ta", 0.7455, 0.6231, 0.7074], ["Ta", 0.9743, 0.9494, 0.8637], ["Ti", 0.6766, 0.8978, 0.7273], ["O", 0.6449, 0.0036, 0.834], ["O", 0.8505, 0.5026, 0.1764], ["Ta", 0.9064, 0.4497, 0.3173], ["O", 0.135, 0.6495, 0.7428], ["O", 0.696, 0.5238, 0.5903], ["Ti", 0.5497, 0.1577, 0.2025], ["Ta", 0.874, 0.1844, 0.3063], ["Ta", 0.0462, 0.5321, 0.8387], ["Ta", 0.8028, 0.7833, 0.0936], ["O", 0.5206, 0.67, 0.5888], ["O", 0.3691, 0.6981, 0.2908], ["O", 0.5801, 0.7765, 0.4069], ["O", 0.5023, 0.3031, 0.1933], ["O", 0.6944, 0.7583, 0.7828], ["O", 0.5223, 0.8756, 0.673], ["O", 0.0258, 0.7775, 0.5755], ["O", 0.2111, 0.4918, 0.886], ["O", 0.0592, 0.4207, 0.7181], ["O", 0.883, 0.8924, 0.7347], ["O", 0.8014, 0.3244, 0.3531], ["O", 0.2786, 0.1152, 0.4002], ["O", 0.5251, 0.2096, 0.8204], ["Ta", 0.2222, 0.1192, 0.7284], ["Ta", 0.6065, 0.548, 0.9667], ["O", 0.9645, 0.3893, 0.486], ["Ti", 0.8063, 0.0854, 0.0797], ["O", 0.0801, 0.0533, 0.7917], ["O", 0.9445, 0.3149, 0.1975], ["O", 0.3758, 0.5439, 0.4597], ["O", 0.3111, 0.4657, 0.2394], ["O", 0.2172, 0.3633, 0.4464], ["O", 0.0496, 0.6401, 0.9649], ["O", 0.9263, 0.087, 0.1771], ["O", 0.305, 0.7692, 0.5787], ["O", 0.4441, 0.9166, 0.934], ["O", 0.9826, 0.0114, 0.5458], ["O", 0.3642, 0.1916, 0.6327], ["O", 0.3426, 0.0669, 0.8252], ["O", 0.8541, 0.8406, 0.4055], ["O", 0.8161, 0.2338, 0.0213], ["Ta", 0.2263, 0.8063, 0.3325], ["Ta", 0.5052, 0.0697, 0.8957], ["O", 0.7152, 0.1494, 0.2056], ["O", 0.4638, 0.4491, 0.972], ["O", 0.734, 0.9595, 0.5877], ["O", 0.2259, 0.2645, 0.8118], ["Ta", 0.5278, 0.6802, 0.2493], ["O", 0.4378, 0.0423, 0.2231], ["Ta", 0.1336, 0.0724, 0.4719], ["Ta", 0.0962, 0.367, 0.569], ["O", 0.6289, 0.1829, 0.609], ["Ta", 0.4145, 0.7814, 0.9998], ["O", 0.3097, 0.3231, 0.039], ["O", 0.0711, 0.4895, 0.3087], ["O", 0.5484, 0.1175, 0.0396], ["O", 0.7895, 0.097, 0.413], ["Ta", 0.319, 0.377, 0.8836], ["O", 0.8522, 0.5886, 0.3906], ["O", 0.8782, 0.045, 0.9368], ["O", 0.4195, 0.3966, 0.7526], ["Ta", 0.16, 0.6851, 0.5932], ["O", 0.1686, 0.6762, 0.4038]]}, "run_times": ["r²SCAN and HSE06 on the channel's crystal in our DFT code (4 atoms): 11 s on 16 vCPUs (Intel Xeon).", "melt, quench and vibrations of the glass with PET-MAD, 6 runs (102 atoms): 1,696 to 1,771 s each on 4 vCPUs (AMD EPYC).", "r²SCAN relaxation of the glass in our DFT code, 6 runs (102 atoms): 335 to 1,285 s each on 16 vCPUs (AMD EPYC, Intel Xeon).", "levels of the glass in our DFT code, once with HSE06 and twice with dielectric-dependent PBE0, 6 runs (102 atoms): 290 to 463 s each on 16 vCPUs (AMD EPYC, Intel Xeon).", "melt and quench of the insulator on the channel with PET-MAD, 10 runs (279 atoms): 1,245 to 2,553 s each on 16 vCPUs (AMD EPYC).", "r²SCAN relaxation of the stack in our DFT code, 10 runs (369 atoms): 307 to 922 s each on 16 vCPUs (AMD EPYC, Intel Xeon)."]}